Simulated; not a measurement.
{"fragment": "I2", "formula": "I2", "face": "θ-CuAl₂(001)", "about": "Part of a network of reactions for the thermal atomic layer deposition of CuAl2 on itself. The slab was cut from the crystal at rev-vdW-DF2's lattice (a = 6.044, c = 4.870 Å), and is 7.1 Å thick, with its lowest 55% of atoms held and Al outermost. In rev-vdW-DF2 it had the lowest surface energy of 29 endings of 9 low-index faces that aren't polar, each in its smallest cell, at chemical potentials midway between those of the film's equilibria with its two neighbouring solids. In rev-vdW-DF2's tests of this slab with Cl, CO and an adatom, a finer k-mesh than the energies' moved an energy of adsorption by up to 0.07 eV (5.8%), a wider cell (where the site was the same) by 0.02 eV (1.8%), and more held layers by 0.10 eV (8.0%), where the percentages are of those energies' mean size. The film is taken to be this form of the crystal, though it may grow in another, or be amorphous.", "method": "Plane-wave PAW DFT. rev-vdW-DF2 made the structures and vibrations, from starts that learned potentials proposed, and r²SCAN+rVV10, optB88-vdW and RPBE are single points on those structures. optB88-vdW is close kin to rev-vdW-DF2, so their agreement shows little, and RPBE has no dispersion, so it binds large fragments too weakly. A star marks what is adsorbed. Each fragment is alone in its cell on a clean face, where a film that grows is crowded and rough. Energies are electronic, with no zero-point energy unless they say so. The slab is Al64Cu24, with its lowest 48 atoms held, in a cell of 1.46 nm² by 25 Å, with a dipole correction. Its k-mesh is 3×3 for structures and 3×3 for energies, which are extrapolated from a Gaussian smearing of 0.2 eV. Each energy had a search for lower electronic states. rev-vdW-DF2's also tested for a magnet, and the other methods have spin only where it found one. Free molecules and solids were relaxed in rev-vdW-DF2 too, in cells and meshes of their own, and each method has one cutoff for them and the slab. Atoms count as bonded within 1.22 times the sum of their covalent radii plus 0.1 Å, and hollows of different stacking aren't told apart. Wavenumbers are with the slab held still, so by the reduced mass the stretch of a bond to one of its atoms is too low, by up to about half where that atom is much the lighter.", "search": "The learned potential PET-MAD relaxed 40 starts, which were made by docking it at random sites. It then tried 16 changes to the lowest. Another learned potential relaxed 48 more starts. DFT relaxed 5 of the proposed structures.", "known_errors": ["Against 9 binding energies of H, O and small molecules on Ru, Rh and Ir, derived from measurements, the mean absolute error was 0.33 eV (29% of the mean size) in rev-vdW-DF2, 0.49 (43%) in r²SCAN+rVV10, 0.33 (29%) in optB88-vdW and 0.29 (25%) in RPBE. In rev-vdW-DF2, all of them were too strong. RPBE's error is mostly that of NH₃ and two alkanes, which it binds too weakly or not at all. In rev-vdW-DF2, 7 differences between them of over 0.2 eV (0.61 on average) were 25% off, and 100% had the right sign. So rev-vdW-DF2 missed our pass mark (0.2 eV and 25%, with differences under 50% off and 85% right in sign). Trends between faces are barely tested. No measured case had a halogen, a precursor or a large ligand, or was on Mo or a compound.", "A random 75 early fragments were searched again, about three times as hard and from another seed. In rev-vdW-DF2 that found a state over 0.1 eV lower (3% of a mean formation energy) in 6 of them, by at most 0.8 eV. The larger ones among them had had about 50 to 65 starts on PET-MAD, where later ones have 112."], "first_starts_that_became_something_else_on_PET-MAD": {"2 I*": 37}, "outcome": "No minimum was found in which it stays whole. In rev-vdW-DF2 the lowest of its starts relaxed to 2 I*.", "run_times": ["a search for a fragment's poses with the learned potential PET-MAD (90 atoms): 208 s on 16 vCPUs (AMD EPYC).", "relaxations with a learned potential, and not DFT (90 atoms): 9 s on one shared H100.", "rev-vdW-DF2 relaxation of a slab, 6 runs (88 to 90 atoms): 45 to 515 s each on 16 vCPUs (AMD EPYC).", "rev-vdW-DF2 single point on a slab, with a search for lower electronic states, 2 runs (88 atoms): 29 to 243 s each on 16 vCPUs (AMD EPYC).", "r²SCAN+rVV10 single point on a slab, with a search for lower electronic states (88 atoms): 112 s on 16 vCPUs (AMD EPYC).", "optB88-vdW single point on a slab, with a search for lower electronic states (88 atoms): 32 s on 16 vCPUs (AMD EPYC).", "RPBE single point on a slab, with a search for lower electronic states (88 atoms): 34 s on 16 vCPUs (AMD EPYC)."]}